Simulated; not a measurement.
{"formula": "Cs2LiGaCl6", "space_group": "P-3m1", "property": "refractive index and optical absorption", "method": {"name": "r²SCAN+rVV10 by independent particles, moved to HSE06's gap, without excitons, local fields, phonons or spin–orbit coupling", "program": "dft", "known_error": "In our tests on 54 crystals with direct gaps over 1.2 eV, it missed the refractive index measured below the gap by 3% on average, while Abbe numbers were about a quarter too high, and absorption near the edge was often only half the measured."}, "notes": ["The onsets rest on HSE06's gap, which is too narrow in such halides, and leave out excitons, which lower a real edge and so take back part of that error. In our tests on five, that gap lay from 1.5 eV under the measured edge of absorption to 0.3 above it.", "The remaining notes are on the crystal's structure and ground state.", "The gap of a halide in r²SCAN+rVV10 is typically 25 to 35% too narrow, by our tests."], "structure": {"cell": {"a": 7.129, "c": 5.995}, "sites": [["Cs", "2d", "1/3", "2/3", 0.2432], ["Li", "1a", 0, 0, 0], ["Ga", "1b", 0, 0, 0.5], ["Cl", "6i", 0.1561, 0.8439, 0.7323]], "relaxed_in": "r²SCAN+rVV10", "starting_structure": "a calculated one from the Alexandria database"}, "values": {"refractive_index_at_long_wavelengths": 1.74, "electronic_permittivity": 3.01, "refractive_index_at_589_nm": 1.76, "birefringence_at_long_wavelengths": 0.0, "birefringence_at_589_nm": 0.0, "abbe_number": 45, "onset_of_direct_absorption_at_1_per_μm_eV": 5.21, "onset_above_band_gap_eV": 0.3, "onset_of_direct_absorption_at_10_per_μm_eV": 5.63, "direct_absorption_at_589_nm_per_μm": 0, "efficiency_of_an_ideal_solar_cell_0.5_μm_thick_by_direct_absorption_percent": 0.0}, "ground_state": {"method": "r²SCAN+rVV10", "program": "dft", "energy_above_hull_meV_per_atom": 0, "magnetic_order": "none"}, "notes_on_the_results": {"notes": ["Every transition is moved up by 0.91 eV, which makes the least direct gap 4.91 eV, as in HSE06. That is also its band gap.", "The transition across r²SCAN+rVV10's least direct gap, at Γ, is forbidden or nearly so: its Kane energy 2|p|²/m is under 0.01 eV. The first transition at that point whose mean Kane energy is 1 eV or more lies 0.31 eV higher.", "Some polarisation reaches 1 per μm at 5.19 eV, and at 5.30 eV all of them do, a spread of 0.11 eV. By axis, it is first reached at 5.19 eV across c and 5.30 eV along c.", "Up to 12 eV, the mean ε₂, smoothed by 0.1 eV, has peaks of 0.90 at 5.9 eV, 4.2 at 8.4 eV, 4.7 at 9.4 eV and 4.3 at 11.1 eV."]}, "run_times": {"this_property": ["HSE06 single point with band energies (10 atoms, 36 k-points, bands at 3 k-points): 14 s on 16 vCPUs (Intel Xeon).", "r²SCAN+rVV10 single point with independent-particle optics (10 atoms, 80 k-points, 86 bands, k·p interpolation between the k-points): 20 s on 4 vCPUs (Intel Xeon).", "r²SCAN+rVV10 single point with independent-particle optics (10 atoms, 80 k-points, 1 k-point for the optics, 24 empty bands): 24 s on 4 vCPUs (Intel Xeon).", "Together these used 6.7 vCPU-minutes."]}}